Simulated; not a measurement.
{"formula": "RhZn", "space_group": "C2/m", "property": "plasma frequency and Fermi velocity", "method": {"name": "r²SCAN", "program": "The DFT code and BoltzTraP2 26.3.1", "known_error": "In our tests on 28 metals, its plasma frequencies missed the measured ones by 13% in the median and were mostly too high, most of all in the magnets Fe and FeSn, at 1.7 and 2.6 times the measured."}, "notes": ["BoltzTraP2 interpolated the bands from 1074 irreducible k-points. The sums over the Fermi surface are at 300 K, without spin–orbit coupling. The plasma frequency is Drude's, unscreened. All electrons are taken to have one mean free path λ, which isn't calculated. Correlations that make electrons heavier are left out."], "structure": {"cell": {"a": 9.501, "b": 2.792, "c": 4.427, "beta": 112.55}, "sites": [["Rh", "4i", 0.1306, 0, 0.2983], ["Zn", "4i", 0.3821, 0, 0.2053]], "relaxed_in": "r²SCAN", "starting_structure": "a calculated one from the Alexandria database"}, "values": {"plasma_frequency_eV": 5.2, "rms_fermi_velocity_1e5_m_per_s": 6.0, "resistivity_times_mean_free_path_1e-16_ohm_m2": 11.9, "lowest_plasma_frequency_eV": 3.68, "highest_plasma_frequency_eV": 5.89, "resistivity_times_mean_free_path_along_best_axis_1e-16_ohm_m2": 9.1, "resistivity_times_mean_free_path_along_worst_axis_1e-16_ohm_m2": 18.8}, "ground_state": {"method": "r²SCAN", "program": "dft", "energy_above_hull_meV_per_atom": 77, "magnetic_order": "none"}, "notes_on_the_results": {"notes": ["The plasma frequency is 5.89 eV along b, 5.74 at 20° from [10−1] and 3.68 at 22° from [101], with a root mean square of 5.20. On their own k-mesh, these sums have 0.39 states per eV and atom at the Fermi level.", "The resistivity times λ is 9.10 × 10⁻¹⁶ Ω m² along b, 11.2 at 17° from [10−1] and 18.8 at 25° from [101], with a harmonic mean of 11.9.", "The remaining notes are on the crystal's structure and ground state.", "The crystal lies 77 meV per atom above another structure of this formula, one from the Materials Project in space group Pm-3m."]}, "run_times": {"this_property": ["r²SCAN single point with band energies, 2 runs (4 atoms, 972 k-points): 18 s (bands at 429 k-points) and 22 s (bands at 320 k-points) on 4 vCPUs (Intel Xeon).", "r²SCAN single point with band energies (4 atoms, 972 k-points, bands at 1,074 k-points): 6 s on 16 vCPUs (AMD EPYC).", "BoltzTraP2, band interpolation and Boltzmann transport, 2 runs (4 atoms, 4 bands): 11 s (429 irreducible k-points) and 12 s (1,074 irreducible k-points) on 4 vCPUs (Intel Xeon).", "Together these used 5.8 vCPU-minutes."]}}